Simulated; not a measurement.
{"formula": "Hg3BeTe4", "space_group": "I-42m", "property": "quasiparticle band gap", "method": {"name": "G₀W₀ from r²SCAN, without phonons or spin–orbit coupling, but for the values that name the coupling", "program": "dft", "known_error": "In our tests on 16 semiconductors with heavy atoms, none an oxide, G₀W₀ from r²SCAN missed the measured band gap by 0.2 eV on average without spin–orbit coupling, and by 0.13 with it."}, "notes": ["For the gap with spin–orbit coupling, each band edge is moved as the coupling moves it in r²SCAN.", "The DFT code gives the quasiparticle levels, and our own scripts extrapolate them in plane waves and k-points and interpolate them onto a denser mesh of k-points.", "The remaining notes are on the crystal's structure and ground state.", "The ground state's two gaps alone don't show whether spin–orbit coupling has inverted the bands."], "values": {"band_gap_eV": 0.9, "gap_type": "direct", "valence_top_at": "Γ", "conduction_bottom_at": "Γ", "least_direct_gap_eV": 0.9, "numerical_error_eV": 0.07, "quasiparticle_weight_at_valence_top": 0.74, "quasiparticle_weight_at_conduction_bottom": 0.76, "gap_between_the_same_states_in_r²SCAN_eV": 0.47, "gap_between_the_same_states_with_bare_exchange_eV": 5.2, "band_gap_with_spin_orbit_eV": 0.64, "least_direct_gap_with_spin_orbit_eV": 0.64}, "structure": {"cell": {"a": 6.3, "c": 12.514}, "sites": [["Hg", "2a", 0, 0, 0], ["Hg", "4d", 0, 0.5, 0.25], ["Be", "2b", 0, 0, 0.5], ["Te", "8i", 0.2239, 0.2239, 0.3861]], "relaxed_in": "r²SCAN+rVV10", "starting_structure": "a calculated one from the Alexandria database"}, "ground_state": {"method": "r²SCAN+rVV10", "program": "dft", "energy_above_hull_meV_per_atom": 14, "band_gap_eV": 0.45, "band_gap_with_spin_orbit_eV": 0.2, "magnetic_order": "none"}, "notes_on_the_results": {"notes": ["G₀W₀ starts from r²SCAN without rVV10, whose gap on this structure is 0.47 eV.", "On 75 k-points, with the screening and the empty bands cut off at 100 eV, G₀W₀'s gap is an unconverged 0.82 eV. Extrapolating the mesh, from 32 and 75 points, changes that by +0.05 eV. Extrapolating the basis, by runs with harder PAW files and cutoffs of up to 260 eV on a coarser mesh, and by a remainder that is fitted to higher cutoffs in small cells, changes it by +0.03 eV. The numerical error is about ±0.07 eV, mostly from the basis.", "With the coupling, r²SCAN's least direct gap is 0.22 eV. Its bands are taken not to be inverted, since the states on the gap's two sides don't exchange their weights on the elements."]}, "run_times": {"this_property": ["G₀W₀@r²SCAN quasiparticle energies with their ground state, 4 runs (8 atoms): from 13 s (4 k-points, 627 bands, 100 eV screening cutoff) to 68 s (32 k-points, 627 bands, 100 eV screening cutoff) on 4 vCPUs (AMD EPYC), summing to 2.9 min.", "G₀W₀@r²SCAN quasiparticle energies with their ground state, 2 runs (8 atoms): 35 s (75 k-points, 627 bands, 100 eV screening cutoff) and 65 s (4 k-points, 2,428 bands, 260 eV screening cutoff) on 16 vCPUs (AMD EPYC).", "r²SCAN+rVV10 single point with band energies (8 atoms, 5×5×5 k-mesh, bands at 15 k-points): 16 s on 4 vCPUs (AMD EPYC).", "r²SCAN single point, 2 runs (8 atoms): 12 s (147 k-points) and 16 s (36 k-points) on 4 vCPUs.", "r²SCAN single point with band energies, 2 runs (8 atoms, 5×5×5 k-mesh): 13 s (bands at 3 k-points) and 28 s (bands at 61 k-points) on 4 vCPUs (AMD EPYC).", "r²SCAN+SOC single point with band energies (8 atoms, 75 k-points, with a search for the band edges over many further k-points): 17 s on 16 vCPUs (AMD EPYC).", "r²SCAN+SOC single point with band energies (8 atoms, 75 k-points, bands at 6 k-points): 42 s on 4 vCPUs (AMD EPYC).", "r²SCAN single point with band energies (8 atoms, 75 k-points, bands at 6 k-points): 11 s on 4 vCPUs (AMD EPYC).", "Together these used 52 vCPU-minutes."]}}